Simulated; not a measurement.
{"formula": "CsPdH", "space_group": "Cmcm", "property": "band gap", "method": {"name": "HSE06, without phonons or spin–orbit coupling, but for the values that name the coupling", "program": "dft", "known_error": "In our tests on nine compounds of Pd, Pt or Ir without moments, none an oxide, fluoride or chloride, HSE06 missed the measured gap by 0.3 eV on average, either way."}, "notes": ["HSE06's band edges were sought on its k-mesh, at points where the ground state's bands lie at or near their edges, and where its own levels pointed to a narrower gap. So a place that symmetry doesn't fix is usually taken from those bands, and is only rough.", "Coordinates of k are in the reciprocal axes of the conventional cell."], "values": {"band_gap_eV": 2.19, "gap_type": "indirect, but nearly direct", "valence_top_at": "near k = (0.4, 0.67, 0.33)", "conduction_bottom_at": "zone-boundary point k = (0.5, 0.5, 0)", "least_direct_gap_eV": 2.21, "least_direct_gap_at": "zone-boundary point k = (0.5, 0.5, 0)", "band_gap_with_spin_orbit_eV": 2.14}, "structure": {"cell": {"a": 6.077, "b": 9.229, "c": 5.451}, "sites": [["Cs", "4c", 0, 0.331, 0.25], ["Pd", "4a", 0, 0, 0], ["H", "4c", 0, 0.8838, 0.25]], "relaxed_in": "r²SCAN+rVV10", "starting_structure": "a calculated one from the Alexandria database"}, "ground_state": {"method": "r²SCAN+rVV10", "program": "dft", "energy_above_hull_meV_per_atom": 0, "band_gap_eV": 1.39, "magnetic_order": "none"}, "notes_on_the_results": {"notes": ["The gap with spin–orbit coupling is HSE06's, less the 0.05 eV that the coupling takes from the gap in r²SCAN on this structure."]}, "run_times": {"this_property": ["HSE06 single point with band energies, 2 runs (6 atoms, 90 k-points): 8 s (bands at 1 k-point) and 12 s (bands at 3 k-points) on 16 vCPUs (AMD EPYC).", "r²SCAN single point, 2 runs (6 atoms): 3 s (72 k-points) and 4 s (240 k-points) on 4 vCPUs (AMD EPYC).", "r²SCAN single point with band energies, 2 runs (6 atoms, 72 k-points): 4 s (bands at 38 k-points) and 5 s (bands at 85 k-points) on 4 vCPUs (AMD EPYC).", "r²SCAN+SOC single point with band energies (6 atoms, 72 k-points, with a search for the band edges over many further k-points): 8 s on 16 vCPUs (AMD EPYC).", "Together these used 8.5 vCPU-minutes.", "Of these, the runs added for a study of the band edges with spin–orbit coupling (methods run: r²SCAN, r²SCAN+SOC) used 3.2 vCPU-minutes.", "A calculation may also rest on runs that weren't added for it."]}}